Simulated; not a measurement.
{"formula": "Sn3Sb4", "space_group": "R-3m", "property": "plasma frequency and Fermi velocity", "method": {"name": "r²SCAN+rVV10", "program": "The DFT code and BoltzTraP2 26.3.1", "known_error": "In our tests on 28 metals, its plasma frequencies missed the measured ones by 13% in the median and were mostly too high, most of all in the magnets Fe and FeSn, at 1.7 and 2.6 times the measured."}, "notes": ["The sums over the Fermi surface are at 300 K, without spin–orbit coupling. The plasma frequency is Drude's, unscreened. All electrons are taken to have one mean free path λ, which isn't calculated. Correlations that make electrons heavier are left out."], "caution": "Some of these results are doubtful; see the notes after them.", "values": {"plasma_frequency_eV": 4.08, "rms_fermi_velocity_1e5_m_per_s": 7.43, "resistivity_times_mean_free_path_1e-16_ohm_m2": 24.4, "lowest_plasma_frequency_eV": 4.01, "highest_plasma_frequency_eV": 4.11, "resistivity_times_mean_free_path_along_best_axis_1e-16_ohm_m2": 24.1, "resistivity_times_mean_free_path_along_worst_axis_1e-16_ohm_m2": 25.1}, "structure": {"cell": {"a": 4.355, "c": 74.679}, "sites": [["Sn", "6c", 0, 0, 0.1048], ["Sn", "6c", 0, 0, 0.32], ["Sn", "6c", 0, 0, 0.3925], ["Sb", "6c", 0, 0, 0.0347], ["Sb", "6c", 0, 0, 0.1805], ["Sb", "6c", 0, 0, 0.2499], ["Sb", "6c", 0, 0, 0.4651]], "relaxed_in": "r²SCAN+rVV10", "starting_structure": "a calculated one, made by putting other elements into a structure from the Materials Project or the Crystallography Open Database and relaxing it with the learned potential PET-OMat"}, "ground_state": {"method": "r²SCAN+rVV10", "program": "dft", "energy_above_hull_meV_per_atom": 19, "magnetic_order": "none"}, "notes_on_the_results": {"notes": ["The plasma frequency is 4.11 eV in the ab plane and 4.01 along c, with a root mean square of 4.08. On their own k-mesh, these sums have 0.34 states per eV and atom at the Fermi level.", "The resistivity times λ is 24.1 × 10⁻¹⁶ Ω m² in the ab plane and 25.1 along c, with a harmonic mean of 24.4.", "A check of the slopes at some points suggests that the interpolation makes the plasma frequency about 3% too low."]}, "run_times": {"this_property": ["r²SCAN+rVV10 single point with band energies, 19 runs (14 atoms, 169 k-points): from 11 s (bands at 30 k-points) to 2.7 min (bands at 1,549 k-points) on 16 vCPUs (AMD EPYC), summing to 26 min.", "BoltzTraP2, band interpolation and Boltzmann transport, 6 runs (14 atoms, 9 bands): from 4 s (30 irreducible k-points) to 87 s (3,136 irreducible k-points) on 4 vCPUs (AMD EPYC), summing to 2.0 min.", "BoltzTraP2, band interpolation and Boltzmann transport (14 atoms, 9 bands, 9,292 irreducible k-points): 6.0 min on 32 vCPUs (AMD EPYC).", "Together these used 10 vCPU-hours."]}}